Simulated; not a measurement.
{"formula": "Zr3RhIrAuZn3", "space_group": "P-6", "property": "plasma frequency and Fermi velocity", "method": {"name": "r²SCAN", "program": "The DFT code and BoltzTraP2 26.3.1", "known_error": "In our tests on 28 metals, its plasma frequencies missed the measured ones by 13% in the median and were mostly too high, most of all in the magnets Fe and FeSn, at 1.7 and 2.6 times the measured."}, "notes": ["BoltzTraP2 interpolated the bands from 406 irreducible k-points. The sums over the Fermi surface are at 300 K, without spin–orbit coupling. The plasma frequency is Drude's, unscreened. All electrons are taken to have one mean free path λ, which isn't calculated. Correlations that make electrons heavier are left out."], "values": {"plasma_frequency_eV": 2.89, "rms_fermi_velocity_1e5_m_per_s": 3.38, "resistivity_times_mean_free_path_1e-16_ohm_m2": 22.5, "lowest_plasma_frequency_eV": 2.48, "highest_plasma_frequency_eV": 3.57, "resistivity_times_mean_free_path_along_best_axis_1e-16_ohm_m2": 15.9, "resistivity_times_mean_free_path_along_worst_axis_1e-16_ohm_m2": 28.3}, "structure": {"cell": {"a": 7.301, "c": 3.361}, "sites": [["Zr", "3j", 0.0719, 0.3349, 0], ["Rh", "1b", 0, 0, 0.5], ["Ir", "1d", "1/3", "2/3", 0.5], ["Au", "1e", "2/3", "1/3", 0], ["Zn", "3k", 0.3916, 0.332, 0.5]], "relaxed_in": "r²SCAN", "starting_structure": "a calculated one from the Open Quantum Materials Database"}, "ground_state": {"method": "r²SCAN", "program": "dft", "energy_above_hull_meV_per_atom": 12, "magnetic_order": "none"}, "notes_on_the_results": {"notes": ["The plasma frequency is 2.48 eV in the ab plane and 3.57 along c, with a root mean square of 2.89. On their own k-mesh, these sums have 0.48 states per eV and atom at the Fermi level.", "The resistivity times λ is 28.3 × 10⁻¹⁶ Ω m² in the ab plane and 15.9 along c, with a harmonic mean of 22.5."]}, "run_times": {"this_property": ["r²SCAN single point with band energies (9 atoms, 432 k-points, bands at 72 k-points): 29 s on 4 vCPUs (AMD EPYC).", "r²SCAN single point with band energies, 4 runs (9 atoms, 432 k-points): from 13 s (bands at 165 k-points) to 22 s (bands at 320 k-points) on 16 vCPUs (AMD EPYC), summing to 72 s.", "BoltzTraP2, band interpolation and Boltzmann transport, 3 runs (9 atoms, 6 bands): from 4 s (165 irreducible k-points) to 5 s (406 irreducible k-points) on 4 vCPUs (AMD EPYC), summing to 14 s.", "Together these used 22 vCPU-minutes."]}}